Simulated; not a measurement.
{"formula": "Ba5Si8O21", "space_group": "C2/c", "property": "surface energy and band edges", "of": {"face": "(1 0 0)", "termination": "O, with Ba at 0.67 Å beneath it as cut"}, "method": {"name": "r²SCAN on a slab, with HSE06 for the band edges that are marked so", "program": "dft", "known_error": "In our tests on ten faces, ionisation energies were on average 0.4 eV off in HSE06 and 0.8 in r²SCAN, and up to 1.1 and 1.7 too low (MgO), and seven faces' affinities 0.3 and 0.4 eV off on average, and up to 0.9 and 1.2; the surface energy is untested."}, "notes": ["Those differ slightly, which adds to the error of any difference between the runs, and can by itself fail a check.", "The band edges are the crystal's own, and leave out the face's states in the gap.", "The cut breaks 18.3 Ba–O (2.64 to 2.99 Å) bonds per nm², for the two new faces together.", "The slab is bare and stoichiometric. A learned potential (PET-OMat) chose its cut and starting positions, from which r²SCAN relaxed it, with its middle held. A reconstruction may have been missed.", "The remaining notes are on the crystal's structure and ground state.", "The gap in r²SCAN is typically 20 to 30% too narrow, by our tests."], "values": {"surface_energy_J_per_m2": 0.79, "ionisation_energy_eV": 6.47, "electron_affinity_eV": 1.25, "ionisation_energy_hse06_eV": 7.26, "electron_affinity_hse06_eV": 0.96, "gap_at_face_eV": 4.5, "filled_surface_states_above_valence_top_eV": 0.72, "tensile_surface_stress_averaged_over_directions_N_per_m": 0.2, "outer_atoms_move_out_from_slab_middle_A": {"O": -0.08}}, "structure": {"cell": {"a": 32.902, "b": 4.706, "c": 13.919, "beta": 98.02}, "sites": [["Ba", "4a", 0, 0, 0], ["Ba", "8f", 0.1119, 0.4835, 0.4445], ["Ba", "8f", 0.2181, 0.02, 0.8836], ["Si", "8f", 0.0494, 0.0774, 0.777], ["Si", "8f", 0.0714, 0.4271, 0.1608], ["Si", "8f", 0.1651, 0.4393, 0.209], ["Si", "8f", 0.193, 0.0592, 0.6012], ["O", "4e", 0, 0.9452, 0.25], ["O", "8f", 0.0435, 0.5032, 0.0624], ["O", "8f", 0.0627, 0.4083, 0.7598], ["O", "8f", 0.0649, 0.0086, 0.3859], ["O", "8f", 0.0676, 0.0921, 0.1896], ["O", "8f", 0.1194, 0.4802, 0.1466], ["O", "8f", 0.1599, -0.0234, 0.0062], ["O", "8f", 0.1677, 0.5139, 0.3204], ["O", "8f", 0.18, 0.1109, 0.1971], ["O", "8f", 0.1957, 0.3882, 0.6458], ["O", "8f", 0.2388, -0.0089, 0.581]], "relaxed_in": "r²SCAN", "starting_structure": "a measured one from the Crystallography Open Database", "slab": {"atoms": 136, "thickness_A": 32.6, "surface_cell": {"a": 4.71, "b": 13.92, "gamma": 90.0}}}, "ground_state": {"method": "r²SCAN", "program": "dft", "energy_above_hull_meV_per_atom": 4, "magnetic_order": "none"}, "run_times": {"this_property": ["The learned potential PET-OMat, first guess at the structure, which DFT may not use (68 atoms): 16 s on 4 vCPUs (Intel Xeon).", "The learned potential PET-OMat, screening and relaxations of candidate slabs, 5 runs: from 12 s (at most 128 atoms) to 12 min (at most 200 atoms, 6 faces) on 16 vCPUs, summing to 30 min.", "r²SCAN relaxation in a fixed cell, 3 runs (cell with vacuum): from 36 s (68 atoms, 8 k-points, 7 steps) to 12 min (136 atoms, 4 k-points, 32 steps) on 16 vCPUs (AMD EPYC), summing to 14 min.", "r²SCAN single point, 10 runs: from 10 s (68 atoms, 3 k-points, cell with vacuum) to 10 min (136 atoms, 48 k-points, cell with vacuum) on 16 vCPUs, summing to 22 min.", "r²SCAN single point with band energies, 2 runs (10 k-points): 15 s (68 atoms, bands at 1 k-point) and 2.5 min (136 atoms, bands at 18 k-points, cell with vacuum) on 16 vCPUs (AMD EPYC).", "HSE06 single point (68 atoms, 10 k-points): 42 s on 32 vCPUs (AMD EPYC).", "HSE06 single point (68 atoms, 3 k-points, cell with vacuum): 15 min on 16 vCPUs (Intel Xeon).", "Together these used 23 vCPU-hours.", "These runs were for 3 cuts of its faces together."]}}